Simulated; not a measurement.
{"formula": "Cs2Rb3Br5", "space_group": "C2/m", "property": "point defect", "of": {"defect": "interstitial Cs"}, "method": {"name": "DD-RSH-CAM supercell at one k-point, with the atoms held where r²SCAN+rVV10 left them after a search in PBEsol, and corrected for its size", "program": "VASP 6.6.1, with our DFT code for the band gap and the permittivities, and pydefect 0.10.1 for the correction"}, "notes": ["Charges from +1 to −1 were calculated, in a supercell of 50 atoms whose images lie 12.7 Å apart. There, at one mean-value k-point, away from Γ, VASP relaxed seven defect structures with PBEsol, and then, with r²SCAN+rVV10, the best at each charge that the defect held. A relaxation stops, often at its first step in the second functional, once it is predicted to gain under 4 meV more in the first or 8 meV in the second, and that gain is counted. One that runs out of steps may have up to 50 meV left. The size correction (after Kumagai and Oba) uses a static permittivity of 4.7 to 5.9 by axis.", "Only its likeliest places were calculated, so a lower one may have been missed. Only the nearest neighbours are listed, so longer bonds may be left out.", "A shallow level's depth isn't the hybrid's own, since the model takes its mass and permittivity from the study in r²SCAN.", "The remaining notes are on the crystal's structure and ground state.", "The gap of a halide in r²SCAN+rVV10 is typically 25 to 35% too narrow, by our tests."], "caution": "Some of these results are doubtful; see the notes after them.", "values": {"host_band_gap_eV": 7.41, "stable_charges": [1, 0], "transition_levels": [{"charges": "+1/0", "above_valence_band_eV": 7.2, "below_conduction_band_eV": 0.21, "kind": "shallow donor"}]}, "structure": {"cell": {"a": 17.857, "b": 4.737, "c": 12.73, "beta": 126.7}, "sites": [["Cs", "4i", 0.17, 0, 0.7689], ["Rb", "2a", 0, 0, 0], ["Rb", "4i", 0.3864, 0, 0.6265], ["Br", "2d", 0, 0.5, 0.5], ["Br", "4i", 0.2076, 0, 0.3034], ["Br", "4i", 0.4027, 0, 0.0834]], "relaxed_in": "r²SCAN+rVV10", "starting_structure": "a calculated one from the Alexandria database"}, "ground_state": {"method": "r²SCAN+rVV10", "program": "our DFT code", "energy_above_hull_meV_per_atom": 54, "magnetic_order": "none"}, "notes_on_the_results": {"notes": ["VASP then ran DD-RSH-CAM on two of the defect's structures and on the perfect cell, with the atoms held. Those are the states that were stable in r²SCAN or might become so, and the hybrid hasn't tested any other charge. The valence-band top is the perfect cell's highest level, moved by r²SCAN's step from its k-point to the true top, and the gap of 7.4 eV is DD-RSH-CAM's by our DFT code. DD-RSH-CAM's share of exact exchange falls from 100% at short range to 40% at long range, which is the inverse of the crystal's electronic permittivity, and is half way between at 0.4 Å.", "As the Fermi level rises through the gap, the defect's charge goes from +1 to 0. (+1/0) is shallow: no deeper state of its electron was found, and a hydrogen-like model with a calculated band mass of 0.41 free-electron masses binds it by roughly 0.21 eV. No negative state was found to be stable in the gap.", "Counting from the valence-band top, the study from r²SCAN+rVV10's energies, in HSE06's gap of 5.2 eV, has (+1/0) shallow, about 0.21 eV from the conduction-band bottom by a hydrogen-like model.", "At a charge of +1, it has 5 Br at 3.30 to 3.91 Å, 3 Cs at 3.54 to 3.85 Å and 1 Rb at 4.03 Å, and 2 Cs atoms have moved 0.7 Å away from it.", "In DD-RSH-CAM some of the charge is in a band at a charge of 0, so that state is left out.", "These further numbers aren't settled. A state at a charge of 0 isn't counted, since some of the charge is in a band. If it is counted, then by DD-RSH-CAM's own states, at +1 and 0, (+1/0) lies 0.57 eV below the conduction-band bottom. The energy of so spread an electron depends on the cell. At its one k-point, the perfect crystal's lowest empty level lies 0.34 eV above the conduction-band bottom, and the electron gains up to 0.55 eV by exchange with itself."], "on_the_method": {"known_error": "This sort of defect wasn't checked systematically, but donors' levels deeper than 0.1 eV were 0.4 eV from measured ones on average, and anion vacancies' 0.2 eV."}}, "run_times": {"this_property": ["Our DFT code, r²SCAN DFPT permittivity and Born charges with their ground state (10 atoms, 24 k-points, further k-points of its own for the field's response): 17 s on 16 vCPUs (Intel Xeon).", "Our DFT code, RPA@r²SCAN dielectric matrix at one q-point with its ground state (10 atoms, 3 k-points, 1,801 empty bands, 150 eV screening cutoff): 1.7 min on 16 vCPUs (Intel Xeon).", "Our DFT code, DD-RSH-CAM single point (10 atoms, 24 k-points): 90 s on 16 vCPUs (Intel Xeon).", "Our DFT code, r²SCAN single point, 2 runs (10 atoms): 9 s (24 k-points) and 19 s (108 k-points) on 4 vCPUs (Intel Xeon).", "Our DFT code, r²SCAN single point with band energies (10 atoms, 24 k-points, bands at 74 k-points): 11 s on 16 vCPUs (Intel Xeon).", "Our DFT code, r²SCAN single point with band energies, 2 runs (10 atoms): 12 s (24 k-points, bands at 5 k-points) and 12 s (54 k-points, bands at 4 k-points) on 4 vCPUs (Intel Xeon).", "Our DFT code, HSE06 single point (10 atoms, 24 k-points): 62 s on 16 vCPUs (Intel Xeon).", "Our DFT code, r²SCAN DFPT Γ-point phonons, permittivity and Born charges with their ground state (10 atoms, 24 k-points, further k-points of its own for the field's response): 27 s on 16 vCPUs (Intel Xeon).", "pydefect, finite-size charge corrections, 7 runs: 2 to 3 s each on 4 vCPUs (AMD EPYC), summing to 15 s.", "Its runs, timed or not, include those on the perfect crystal, and the semilocal search for the defect's structures."]}}